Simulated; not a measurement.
{"formula": "AgI", "space_group": "P6_3mc", "property": "band gap under pressure", "method": {"name": "r²SCAN+rVV10, from cells of slightly less and more volume with the shape and atoms relaxed, at 0 K", "program": "dft", "known_error": "In our tests of r²SCAN on nine mostly stiff crystals without moments, the gap's dE/d ln V was on average 1.0 eV from the measured one and its dE/dP 7 meV per GPa, though a soft crystal's error per GPa can be many times that."}, "notes": ["The slopes leave out spin–orbit coupling, which can change them.", "The remaining notes are on the crystal's structure and ground state.", "A real form can lie above another if it is made at high pressure or temperature. DFT can also misrank two forms, as r²SCAN puts rutile above anatase, and hcp Co above bcc.", "r²SCAN+rVV10 puts Cu's and Ag's filled d levels too high, so such a compound's gap is typically 1 to 2 eV too narrow, and can close.", "With spin–orbit coupling a gap in r²SCAN+rVV10 is usually too narrow, so it needn't be nearer the real one than the gap without."], "caution": "Some of these results are doubtful; see the notes after them.", "structure": {"cell": {"a": 4.605, "c": 7.539}, "sites": [["Ag", "2b", "1/3", "2/3", 0], ["I", "2b", "1/3", "2/3", 0.3742]], "relaxed_in": "r²SCAN+rVV10", "starting_structure": "a measured one from the Crystallography Open Database"}, "values": {"gap_slope_with_pressure_meV_per_GPa": -0.3, "gap_slope_with_log_volume_eV": 0.01, "least_direct_gap_slope_with_log_volume_eV": 0.01, "hydrostatic_bulk_modulus_GPa": 32.0}, "measured": ["The measured bulk modulus is about 24 GPa, at room temperature (quoted by Varotsos, arXiv:1705.03747, 2017).", "Crystals usually soften as they warm, so a modulus that is measured at room temperature tends to lie below the true one at 0 K.", "Measured: bulk modulus 24 GPa (B4, 295 K).", "Measured: bulk modulus 24 GPa (295 K)."], "ground_state": {"method": "r²SCAN+rVV10", "program": "dft", "energy_above_hull_meV_per_atom": 22, "band_gap_eV": 1.79, "band_gap_with_spin_orbit_eV": 1.57, "magnetic_order": "none"}, "notes_on_the_results": {"notes": ["With 2% less and more volume (steps of 0.02 in ln V), and the shape and atoms relaxed, the pressure changes by +0.67 and −0.61 GPa, which is a bulk modulus of 32.0 GPa. Each 1% of volume changes a by 0.37% and c by 0.26%.", "The r²SCAN+rVV10 gap changes by 0 meV when squeezed and by 0 meV when stretched, so dE/d ln V is 0.01 eV and dE/dP is −0.3 meV per GPa.", "The gap stays direct, so the least direct gap has nearly the same slope.", "A slope of under 1 eV in the volume is within the method's error, so even its sign is unsure.", "The remaining notes are on the crystal's structure and ground state.", "The crystal lies 22 meV per atom above another structure of this formula, one from the Materials Project in space group P6_3mc too but with its atoms arranged differently."]}, "run_times": {"this_property": ["r²SCAN+rVV10 relaxation in a fixed cell, 5 runs (4 atoms, 320 k-points): from 10 s (1 step) to 17 s (3 steps) on 4 vCPUs (AMD EPYC), summing to 70 s.", "r²SCAN+rVV10 single point with band energies, 3 runs (4 atoms, 75 k-points, bands at 39 k-points): 8 to 11 s each on 4 vCPUs (AMD EPYC), summing to 27 s.", "Together these used 6.5 vCPU-minutes."]}}